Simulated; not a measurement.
{"formula": "AgGaTeSe", "space_group": "Cc", "property": "surface energy and band edges", "of": {"face": "(1 1 -1)", "terminations": ["Ag, with Se at 0.52 Å beneath it as cut", "Te, with Ga at 0.55 Å beneath it as cut"]}, "method": {"name": "r²SCAN+rVV10 on a slab, with HSE06 for the band edges that are marked so", "program": "dft", "known_error": "In our tests on ten faces, ionisation energies were on average 0.4 eV off in HSE06 and 0.8 in r²SCAN, and up to 1.1 and 1.7 too low (MgO), and seven faces' affinities 0.3 and 0.4 eV off on average, and up to 0.9 and 1.2; the surface energy is untested."}, "notes": ["The cut breaks 7.4 Ag–Te (2.77 Å) and 2.5 Ga–Se (2.43 Å) bonds per nm², for the two new faces together.", "The slab's two sides differ, so its energy and stress are their means, and any pair of numbers is in the order of the terminations.", "The slab is bare and stoichiometric. A learned potential (PET-OMat) chose its cut and starting positions, from which r²SCAN+rVV10 relaxed it, with its middle held. A reconstruction may have been missed.", "The values leave out spin–orbit coupling.", "The remaining notes are on the crystal's structure and ground state.", "r²SCAN+rVV10 puts Cu's and Ag's filled d levels too high, so such a compound's gap is typically 0.6 to 1.1 eV too narrow, and can close."], "caution": "Some of these results are doubtful; see the notes after them.", "structure": {"cell": {"a": 8.706, "b": 8.704, "c": 7.113, "beta": 126.12}, "sites": [["Ag", "4a", 0, 0.135, 0], ["Ga", "4a", 0.0229, 0.3848, 0.4991], ["Te", "4a", 0.152, 0.1351, 0.7505], ["Se", "4a", 0.1268, 0.3899, 0.2485]], "relaxed_in": "r²SCAN+rVV10", "starting_structure": "a calculated one from the Open Quantum Materials Database", "slab": {"atoms": 32, "thickness_A": 21.5, "surface_cell": {"a": 6.16, "b": 7.21, "gamma": 114.3}}}, "values": {"mean_surface_energy_J_per_m2": 0.45, "ionisation_energy_eV": [5.36, 5.26], "electron_affinity_eV": [4.58, 4.48], "ionisation_energy_hse06_eV": [5.63, 5.56], "electron_affinity_hse06_eV": [4.33, 4.26], "mean_tensile_surface_stress_averaged_over_directions_N_per_m": 0.1, "outer_atoms_move_out_from_slab_middle_A": [{"Ag": -0.94}, {"Te": -0.08}]}, "ground_state": {"method": "r²SCAN+rVV10", "program": "dft", "energy_above_hull_meV_per_atom": 12, "magnetic_order": "none"}, "notes_on_the_results": {"notes": ["Relaxing forms new Ag–Ag bonds of 2.95 Å.", "It moves Ag atoms by up to 1.2 Å, so the values are of a face that has rearranged, and may no longer end as it was cut.", "Another cut of this face gives 0.46 J/m², as the mean of its two sides."]}, "run_times": {"this_property": ["The learned potential PET-OMat, first guess at the structure, which DFT may not use (8 atoms): 9 s on 4 vCPUs (AMD EPYC).", "The learned potential PET-OMat, screening and relaxations of candidate slabs, 3 runs (at most 128 atoms): from 56 s (1 face) to 3.8 min (14 faces) on 16 vCPUs (Intel Xeon), summing to 5.8 min.", "r²SCAN+rVV10 relaxation in a fixed cell, 12 runs (16 k-points, cell with vacuum): from 68 s to 2.1 min (both of those: 24 atoms, 6 steps) on 16 vCPUs (Intel Xeon), summing to 19 min.", "r²SCAN+rVV10 single point, 20 runs (cell with vacuum): from 19 s (24 atoms, 9 k-points) to 2.0 min (40 atoms, 16 k-points) on 16 vCPUs (Intel Xeon), summing to 16 min.", "r²SCAN+rVV10 single point, 5 runs: from 30 s (8 atoms, 128 k-points) to 67 s (24 atoms, 9 k-points, cell with vacuum) on 4 vCPUs (Intel Xeon), summing to 4.3 min.", "r²SCAN+rVV10 single point with band energies, 6 runs (bands at 20 k-points, cell with vacuum): from 70 s (32 atoms, 20 k-points) to 3.4 min (40 atoms, 16 k-points) on 16 vCPUs (Intel Xeon), summing to 13 min.", "r²SCAN+rVV10 single point with band energies, 2 runs (8 atoms, bands at 1 k-point): 16 s (80 k-points) and 24 s (75 k-points) on 4 vCPUs (Intel Xeon).", "HSE06 single point with band energies (8 atoms, 75 k-points, bands at 2 k-points): 35 s on 16 vCPUs (Intel Xeon).", "HSE06 single point, 6 runs (24 atoms, 9 k-points, cell with vacuum): 2.0 to 3.0 min each on 16 vCPUs (Intel Xeon), summing to 14 min.", "Together these used 18 vCPU-hours.", "These runs were for 6 cuts of its faces together."]}}